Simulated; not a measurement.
{"formula": "Rb4MgCdSn2", "space_group": "C2/m", "property": "orbital make-up of the electronic states", "method": {"name": "r²SCAN, with Löwdin's projections of the states", "program": "our DFT code", "known_error": "In our tests on 61 crystals, our DFT code and VASP agreed within 0.05 eV on a centre and 1 point on a share nine times in ten, but another choice of orbitals often changes a share by 10 to 60% of itself, and typically moves a centre by 0.1 eV, or by 0.3 for an early metal's d and 0.7 for a metal's p."}, "notes": ["Our DFT code projects the states on free atoms' orbitals, made orthogonal by Löwdin's method, and our own script averages over energy, so counts and shares are approximate.", "A shell's centre is the mean energy of the middle 80% of its filled states, over all its element's atoms, and its marks are the means around their 10% and 90% points. Its count includes its share of the bonds, so a formally empty shell has one too.", "In our tests against measurement (in arXiv:1505.05245 and arXiv:2007.11150), r²SCAN put the d states of Zn and Cd 1.6 to 3.2 eV too high.", "Energies are from the valence-band top, and states are counted down to −17 eV. A shell may have gaps between its marks, so its centre is a mean and needn't be a level. Weight in a distant band can pull a mark far out, and the centre too.", "The shares of the highest filled and the lowest empty state are means over any states that are degenerate with them. Those within 0.3 eV can differ, since a flatter band nearby can outweigh that state.", "These states are calculated without spin–orbit coupling, which would split Rb 4p and Sn 5p."], "caution": "Some of these results are doubtful; see the notes after them.", "structure": {"cell": {"a": 8.902, "b": 11.492, "c": 6.648, "beta": 90.23}, "sites": [["Rb", "8j", 0.1393, 0.3303, 0.7468], ["Mg", "2a", 0, 0, 0], ["Cd", "2c", 0, 0, 0.5], ["Sn", "4i", 0.2507, 0, 0.7508]], "relaxed_in": "r²SCAN", "starting_structure": "a calculated one from the Open Quantum Materials Database"}, "values": {"filled_shells": {"Rb 4p": {"electrons_per_atom": 6.0, "centre_eV": -12.6, "lower_mark_eV": -12.7, "upper_mark_eV": -12.4}, "Cd 4d": {"electrons_per_atom": 10.0, "centre_eV": -8.83, "lower_mark_eV": -9.1, "upper_mark_eV": -8.7}, "Sn 5s": {"electrons_per_atom": 1.7, "centre_eV": -6.38, "lower_mark_eV": -7.2, "upper_mark_eV": -3.6}, "Sn 5p": {"electrons_per_atom": 4.0, "centre_eV": -0.9, "lower_mark_eV": -2.7, "upper_mark_eV": -0.2}}, "shares_within_0.3_eV_of_the_valence_band_top_percent": {"Sn 5p": 83, "the rest": 16}, "shares_within_0.3_eV_of_the_conduction_band_bottom_percent": {"Sn 5p": 18, "the rest": 82}, "shares_of_the_highest_filled_state_percent": {"Sn 5p": 89, "the rest": 10}, "shares_of_the_lowest_empty_state_percent": {"Sn 5p": 19, "the rest": 81}}, "ground_state": {"method": "r²SCAN", "program": "our DFT code", "energy_above_hull_meV_per_atom": 0, "magnetic_order": "none"}, "notes_on_the_results": {"notes": ["The highest energy at which Rb 4p holds most of the states is −12.38 eV, and the next band begins 3.20 eV above that.", "The rest of the states lies in shells that aren't named, such as most elements' outer s, or in no orbital, as between the atoms. At the conduction-band bottom it is so large that the named shells are a poor description. Most metals' empty p shells aren't projected on, so their neighbours' counts and shares take in part of that weight.", "The remaining notes are on the crystal's structure and ground state.", "In r²SCAN, a gap as narrow as this crystal's is often half the real one, or less."]}, "run_times": {"this_property": ["Our DFT code, r²SCAN single point with density of states (8 atoms, 80 k-points, 576-point k-mesh for the density of states): 34 s on 16 vCPUs (Intel Xeon)."]}}